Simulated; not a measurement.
{"formula": "MgSiP2", "space_group": "Pna2_1", "property": "Seebeck coefficient against doping and temperature", "of": {"carriers": "electrons"}, "method": {"name": "Boltzmann equation at a constant relaxation time, on HSE06's bands with spin–orbit coupling, as our own script fitted them to its levels and r²SCAN's", "program": "The DFT code and BoltzTraP2 26.3.1", "known_error": "In our only tests with gaps over 1 eV in r²SCAN, on three oxides and TiCoSb, whose gaps reach 2.2 eV, it fell short of all 14 measured coefficients, typically by a third. Our checks add no k-points between the lines that a note describes, so a value can occasionally be off by several times what they show, above all where many bands cross near an edge, as in a supercell."}, "notes": ["Each mass is that of one parabolic band with as many electrons and the same conductivity or Seebeck coefficient.", "The values without an axis are for grains of all orientations side by side.", "While one sign of carrier conducts, the coefficient depends on how the relaxation time changes with energy, and not on its length. The second set of values has scattering in proportion to the density of states, which in doped crystals missed measurements by more, nearly always falling short, and sometimes had the wrong sign.", "The highest power factor is sought among the dopings of 10¹⁷ to 10²¹ per cm³ that give the coefficient the carriers' own sign, and leave the Fermi level within 0.5 eV of the gap.", "Doping only moves the Fermi level in the static crystal's bands, which is crude at 10²¹ per cm³. Phonon drag and polarons are left out, and whether the crystal can be so doped or so heated isn't calculated.", "The remaining notes are on the crystal's structure and ground state.", "The gap in r²SCAN is typically 20 to 30% too narrow, by our tests."], "structure": {"cell": {"a": 6.574, "b": 8.04, "c": 6.349}, "sites": [["Mg", "4a", 0.0881, 0.1205, 0], ["Si", "4a", 0.0694, 0.626, 0.0038], ["P", "4a", 0.0524, 0.6072, 0.3593], ["P", "4a", 0.1029, 0.1458, 0.3997]], "relaxed_in": "r²SCAN", "starting_structure": "a calculated one from the Alexandria database"}, "values": {"net_doping_per_cm3": [1e+18, 1e+19, 1e+20, 1e+21], "seebeck_coefficient_microvolt_per_K": {"300 K": [-586, -391, -213, -71], "600 K": [-691, -493, -298, -116], "900 K": [-734, -535, -338, -146]}, "seebeck_coefficient_with_scattering_by_density_of_states_microvolt_per_K": {"300 K": [-491, -296, -126, -55], "600 K": [-617, -420, -232, -88], "900 K": [-680, -482, -288, -114]}, "seebeck_coefficient_by_axis_microvolt_per_K": {"a": {"300 K": [-561, -365, -189, -57], "600 K": [-667, -469, -276, -105], "900 K": [-717, -519, -322, -137]}, "b": {"300 K": [-593, -397, -216, -71], "600 K": [-694, -496, -301, -120], "900 K": [-739, -540, -343, -152]}, "c": {"300 K": [-676, -477, -278, -88], "600 K": [-731, -532, -333, -127], "900 K": [-753, -554, -355, -150]}}, "conductivity_over_relaxation_time_1e18_per_ohm_m_s": {"300 K": [0.052, 0.52, 5.0, 43], "600 K": [0.045, 0.45, 4.5, 40], "900 K": [0.04, 0.4, 4.0, 36]}, "conductivity_over_relaxation_time_by_axis_1e18_per_ohm_m_s": {"a": {"300 K": [0.089, 0.88, 7.9, 51], "600 K": [0.063, 0.63, 6.1, 47], "900 K": [0.051, 0.51, 5.0, 42]}, "b": {"300 K": [0.044, 0.44, 4.4, 38], "600 K": [0.04, 0.4, 4.0, 36], "900 K": [0.036, 0.36, 3.6, 33]}, "c": {"300 K": [0.023, 0.23, 2.8, 40], "600 K": [0.033, 0.33, 3.4, 37], "900 K": [0.034, 0.34, 3.4, 33]}}, "fermi_level_above_the_conduction_band_bottom_eV": {"300 K": [-0.1, -0.04, 0.03, 0.15], "600 K": [-0.28, -0.16, -0.03, 0.14], "900 K": [-0.47, -0.29, -0.11, 0.11]}, "conductivity_mass_in_electron_masses": {"300 K": [0.54, 0.55, 0.56, 0.65], "600 K": [0.62, 0.62, 0.63, 0.7], "900 K": [0.7, 0.7, 0.71, 0.78]}, "seebeck_mass_in_electron_masses": {"300 K": [2.1, 2.1, 2.3, 2.4], "600 K": [2.3, 2.3, 2.3, 2.2], "900 K": [2.1, 2.1, 2.1, 2.0]}, "highest_power_factor_over_relaxation_time_1e10_W_per_m_K2_s": {"300 K": 29, "600 K": 60, "900 K": 80}, "doping_at_that_power_factor_per_cm3": {"300 K": 4e+20, "600 K": 5e+20, "900 K": 7e+20}, "seebeck_coefficient_at_that_power_factor_microvolt_per_K": {"300 K": -131, "600 K": -166, "900 K": -177}, "gap_of_these_bands_eV": 2.54}, "ground_state": {"method": "r²SCAN", "program": "dft", "energy_above_hull_meV_per_atom": 0, "magnetic_order": "none"}, "notes_on_the_results": {"notes": ["The bands are r²SCAN's, corrected by a fit to HSE06's own levels at 38 k-points. Near the edges the fit misses a point that is left out of it by about 2 meV, on average.", "The bands have a gap of 2.54 eV, against a gap of 2.12 eV in r²SCAN with spin–orbit coupling.", "Within 0.3 eV of their bottom, the conduction bands have minima at a point near k = (0.47, 0, 0) (2 valleys), at a point near k = (0, 0, 0.33) (2 valleys, 0.05 eV higher) and at Γ (one valley, 0.14 eV higher). Here k is in the reciprocal axes of the conventional cell. Valleys with a barrier of under 15 meV between them count as one. Where two bands cross, the interpolation can make the crossing look like a valley.", "The sums count the calculated bands' states within 1.2 eV of the band edges, with BoltzTraP2's limit on the Fermi function's argument (fd._FD_XMAX) set to 60. For the second set, our script finds the mean squared velocity at each energy in bins of 0.005 meV, on up to eight randomly shifted k-meshes.", "BoltzTraP2 interpolated the bands from 1,074 k-points that symmetry leaves distinct, and misses further points near the edges by about 2 meV. The crystal's lattice planes lie up to 8.0 Å apart, so each k-point near a band edge was put on a line of 16 across the zone, at right angles to those planes. As a check, the sums were repeated with lines of half as many, and with a Fourier series that is smoother from one line to the next, each time with other random shifts. That changes the given tables of Seebeck coefficients and conductivities by 2% or less, with a coefficient's size taken as at least 86 μV/K and at most 500."]}, "run_times": {"this_property": ["r²SCAN+SOC single point with band energies, 9 runs (16 atoms, 36 k-points): from 13 s (bands at 8 k-points) to 74 s (bands at 126 k-points) on 16 vCPUs (AMD EPYC), summing to 5.8 min.", "Gaussian-process model of a hybrid's correction to the bands, 3 runs: 6 to 7 s each on 4 vCPUs (AMD EPYC), summing to 19 s.", "HSE06+SOC single point with band energies, 2 runs (16 atoms, 18 k-points, light settings): 2.9 min (bands at 12 k-points) and 3.5 min (bands at 18 k-points) on 16 vCPUs (AMD EPYC).", "r²SCAN+SOC single point with band energies, 5 runs (16 atoms, 36 k-points, bands at 121 k-points): 2.1 to 4.3 min each on 16 vCPUs (Intel Xeon), summing to 13 min.", "BoltzTraP2, band interpolation and Boltzmann transport, 3 runs (16 atoms, 28 bands): from 31 s (1,074 irreducible k-points) to 54 s (985 irreducible k-points) on 4 vCPUs (AMD EPYC), summing to 2.2 min.", "BoltzTraP2, band interpolation and search for valleys (16 atoms, 28 bands, 475 irreducible k-points): 16 s on 4 vCPUs (AMD EPYC).", "Together these used 7.0 vCPU-hours."]}}